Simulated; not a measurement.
{"formula": "CaNiO3", "space_group": "P6_3/mmc", "property": "orbital make-up of the electronic states", "method": {"name": "r²SCAN+U (U = 2.4 eV on Ni), with Löwdin's projections of the states", "program": "our DFT code", "known_error": "In our tests on eleven compounds of Cr to Ni, VASP's U, which acts on other orbitals than our DFT code's, gave the d states 1 to 9 points more of the valence edge, in one made the lowest empty state another band's, and moved the d states' centre up by up to 0.4 eV and the anion's p down by up to 0.6 in the five where those were compared, while another choice of orbitals often changes a share by 10 to 60% of itself."}, "notes": ["Our DFT code projects the states on free atoms' orbitals, made orthogonal by Löwdin's method, and our own script averages over energy, so counts and shares are approximate.", "A shell's centre is the mean energy of the middle 80% of its filled states, over all its element's atoms, and its marks are the means around their 10% and 90% points. Its count includes its share of the bonds, so a formally empty shell has one too.", "What a shell has below the lowest energy that is counted, as in the 2s bands of N, O and F, is left out, so its count can be short.", "Energies are from the valence-band top, and states are counted down to −12 eV. A shell may have gaps between its marks, so its centre is a mean and needn't be a level. Weight in a distant band can pull a mark far out, and the centre too.", "The U lowers the filled states of the shell that it acts on and raises the empty ones, so these figures depend on its size.", "The shares of the highest filled and the lowest empty state are means over any states that are degenerate with them. Those within 0.3 eV can differ, since a flatter band nearby can outweigh that state.", "The rest of the states lies in shells that aren't named, such as most elements' outer s, or in no orbital, as between the atoms. Most metals' empty p shells aren't projected on, so their neighbours' counts and shares take in part of that weight.", "The empty d shell of Ca is projected on for the shares, and not for the counts.", "The d shell of Ca is wide enough to take in part of the neighbours' states, so its weight in the filled states can be too high.", "The remaining notes are on the crystal's structure and ground state.", "In a compound of low-spin Fe, Co or Ni without moments, the gap in r²SCAN+U can be too wide as well as too narrow."], "values": {"filled_shells": {"Ni 3d": {"electrons_per_atom": 8.0, "centre_eV": -3.88, "lower_mark_eV": -6.0, "upper_mark_eV": -1.3}, "O 2p": {"electrons_per_atom": 5.0, "centre_eV": -2.65, "lower_mark_eV": -5.5, "upper_mark_eV": -0.6}}, "shares_within_0.3_eV_of_the_valence_band_top_percent": {"O 2p": 97, "Ni 3d": 2, "Ca 3d": 1, "the rest": 1}, "shares_within_0.3_eV_of_the_conduction_band_bottom_percent": {"Ni 3d": 48, "O 2p": 45, "Ca 3d": 3, "the rest": 5}, "shares_of_the_highest_filled_state_percent": {"O 2p": 100}, "shares_of_the_lowest_empty_state_percent": {"Ni 3d": 49, "O 2p": 39, "Ca 3d": 5, "the rest": 6}}, "structure": {"cell": {"a": 5.165, "c": 4.72}, "sites": [["Ca", "2c", "1/3", "2/3", 0.25], ["Ni", "2a", 0, 0, 0], ["O", "6h", 0.8406, 0.6812, 0.25]], "relaxed_in": "r²SCAN+U (U = 2.4 eV on Ni)", "starting_structure": "a calculated one from the Alexandria database"}, "ground_state": {"method": "r²SCAN+U", "program": "our DFT code", "energy_above_hull_meV_per_atom": 82, "magnetic_order": "none"}, "notes_on_the_results": {"notes": ["The remaining notes are on the crystal's structure and ground state.", "Another structure of this formula, one from our own calculations in space group P6_322, lies 71 meV per atom below the crystal."]}, "run_times": {"this_property": ["Our DFT code, r²SCAN+U single point with density of states, 2 runs (10 atoms, 6×6×6 k-mesh, 2,028-point k-mesh for the density of states): 8 to 11 s each on 16 vCPUs (AMD EPYC).", "Of these, the runs added for the analysis of the shells (methods run: r²SCAN+U) used 2.1 vCPU-minutes.", "Of these, the runs added for the analysis of the band edges (methods run: r²SCAN+U) used 2.9 vCPU-minutes.", "A calculation may also rest on runs that weren't added for it."]}}